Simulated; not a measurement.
{"formula": "Y3NTe3", "space_group": "P2_1/c", "property": "vacancy", "of": {"defect": "Y vacancy", "site": ["Y", "4e", 0.3391, 0.0882, 0.7952], "charge": 0}, "method": {"name": "r²SCAN+rVV10 supercell, relaxed in a fixed cell", "program": "dft", "known_error": "In 25 pure metals the vacancy's energy was 0.3 eV from the measured one on average and up to 1.1 eV off, and five vacancies other than O's in compounds with a gap were 0.2 to 1.1 eV too low; no alloy or metallic compound was checked, and of magnetic compounds only two oxides, whose O vacancies were 0.3 and 0.9 eV too high."}, "notes": ["It is in a supercell of 84 atoms that repeats every 11.9 Å.", "In the compound the chemical potential of Y is at most its element's, and wherever it is lower, the vacancy costs less by as much.", "Only the neutral defect was calculated, though in a crystal with a gap a charged one may cost less.", "An element's sites are numbered in the order in which the structure lists them.", "The values leave out spin–orbit coupling.", "The remaining notes are on the crystal's structure and ground state.", "The gap in r²SCAN+rVV10 is typically 20 to 30% too narrow, by our tests.", "With spin–orbit coupling a gap in r²SCAN+rVV10 is usually too narrow, so it needn't be nearer the real one than the gap without."], "caution": "Some of these results are doubtful; see the notes after them.", "values": {"formation_energy_with_its_atom_put_in_its_element_eV": 6.95, "the_same_with_no_atom_moved_eV": 7.79, "element_as": "hcp Y (space group P6_3/mmc, ferromagnetic in r²SCAN+rVV10, unlike the real metal; the moments lower that metal by about 40 meV per Y atom)", "change_of_net_moment_muB": null}, "structure": {"cell": {"a": 8.086, "b": 11.914, "c": 8.629, "beta": 108.86}, "sites": [["Y", "4e", 0.1028, 0.0236, 0.3622], ["Y", "4e", 0.2668, 0.7095, 0.1547], ["Y", "4e", 0.3391, 0.0882, 0.7952], ["N", "4e", 0.1734, 0.5349, 0.1238], ["Te", "4e", 0.0083, 0.234, 0.6871], ["Te", "4e", 0.2757, 0.5202, 0.5862], ["Te", "4e", 0.4536, 0.1916, 0.517]], "relaxed_in": "r²SCAN+rVV10", "starting_structure": "a calculated one from the Materials Project"}, "ground_state": {"method": "r²SCAN+rVV10", "program": "dft", "energy_above_hull_meV_per_atom": 0, "magnetic_order": "none"}, "notes_on_the_results": {"notes": ["Of the sites that DFT relaxed, the cheapest is Y3.", "Relaxing moves the nearest atom, N, by 0.25 Å outwards. The only distance that shortens by 0.4 Å or more, to under 3.6 Å, is Te–Te, from 4.28 to 2.82 Å. Further out, 2 Te move by 0.7 Å.", "It has a moment of 0.78 μB. This cell's electrons don't divide between the spins in whole numbers, as a lone defect's would, so its moment is unsure. The crystal's gap in r²SCAN+rVV10 is 1.44 eV, and the vacancy leaves 2.0 empty states in it, about 0.8 eV above the valence band, and 1.0 holes in the valence band or near it. Electrons or holes crowd the band of so small a cell, and an estimate of that, 0.05 eV, has been taken off the energy.", "Many real oxides, nitrides and halides trap a hole on one or two anions beside a cation's vacancy, and a functional without exact exchange tends to spread it. So such a vacancy's empty levels may lie much deeper in the gap, and nothing here shows that it is a shallow acceptor.", "A learned potential (PET-OMat) gave DFT its first guesses, and found no other low minimum by pushing the atoms around this vacancy. From the undistorted crystal, DFT reached the same energy. A further starting structure for DFT, on one of the sites, had a new bond between two of the vacancy's anions. That gave no clearly lower form. Also relaxed: Y2, 0.11 eV higher (its largest move is Te's 0.61 Å and its shortest new contact is Te–Te at 2.88 Å); Y1 from its first guess, 0.32 eV higher (its largest move is N's 0.45 Å); Y1 from a starting structure with bonded anions, 1.67 eV higher (its largest move is N's 1.41 Å and its shortest new contact is N–N at 1.31 Å).", "The remaining notes are on the crystal's structure and ground state.", "The ground state's band edges weren't searched for again with spin–orbit coupling, so its gap with that may be too wide."]}, "run_times": {"this_property": ["The learned potential PET-OMat, relaxations of a supercell with a vacancy (83 atoms, 3 defect positions): 41 s on 16 vCPUs (AMD EPYC).", "r²SCAN+rVV10 relaxation in a fixed cell, 11 runs (4 k-points): from 93 s (84 atoms, 6 steps) to 9.3 min (83 atoms, spin-polarised, 16 steps) on 16 vCPUs (Intel Xeon), summing to 38 min.", "r²SCAN+rVV10 single point, 20 runs: from 19 s (28 atoms, 24 k-points) to 3.7 min (83 atoms, 4 k-points, spin-polarised) on 16 vCPUs (Intel Xeon), summing to 42 min.", "r²SCAN+rVV10 single point (28 atoms, 12 k-points): 39 s on 4 vCPUs (Intel Xeon).", "Together these used 22 vCPU-hours.", "Its runs, timed or not, include those on the perfect crystal, but not any shared ones behind its element's energy."]}}